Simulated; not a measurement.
{"formula": "BaMg(CO3)2", "space_group": "R-3c", "property": "effective masses", "method": {"name": "r²SCAN without spin–orbit coupling or phonons, as the bare bands' conductivity masses, averaged over each edge's carriers at 300 K", "program": "The DFT code and BoltzTraP2 26.3.1", "known_error": "In our tests against HSE06 with spin–orbit coupling, r²SCAN's mean masses were 8% off for the electrons of 12 semiconductors and 13% off for the holes of nine, which were mostly too light."}, "notes": ["A carrier's mass is the harmonic mean over directions.", "The distance to the next band is the least at one k-point, among the states within 0.1 eV of the edge.", "The remaining notes are on the crystal's structure and ground state.", "The gap in r²SCAN is typically 20 to 30% too narrow, by our tests."], "values": {"electron_mass_mₑ": 1.0, "electron_masses_by_direction_mₑ": {"in the ab plane": 1.2, "along c": 0.78}, "electron_density_of_states_mass_mₑ": 1.0, "effective_density_of_conduction_states_at_300_K_per_cm3": 2.7e+19, "conduction_bottom_at": "Γ", "distance_to_the_next_conduction_band_eV": 0.07, "hole_mass_mₑ": 2.7, "hole_masses_by_direction_mₑ": {"in the ab plane": 2.1, "along c": 6.5}, "hole_density_of_states_mass_mₑ": 2.9, "effective_density_of_valence_states_at_300_K_per_cm3": 1.2e+20, "valence_top_at": "Γ", "distance_to_the_next_valence_band_eV": 0.0}, "structure": {"cell": {"a": 5.025, "c": 33.491}, "sites": [["Ba", "6a", 0, 0, 0.25], ["Mg", "6b", 0, 0, 0], ["C", "12c", 0, 0, 0.1306], ["O", "36f", 0.0418, 0.482, 0.2962]], "relaxed_in": "r²SCAN", "starting_structure": "a calculated one from the Materials Project"}, "ground_state": {"method": "r²SCAN", "program": "dft", "energy_above_hull_meV_per_atom": 1, "magnetic_order": "none"}, "run_times": {"this_property": ["r²SCAN single point with band energies (20 atoms, 49 k-points, bands at 35 k-points): 12 s on 4 vCPUs (AMD EPYC).", "r²SCAN single point with band energies, 4 runs (20 atoms, 49 k-points): from 8 s (bands at 45 k-points) to 18 s (bands at 320 k-points) on 16 vCPUs (AMD EPYC), summing to 49 s.", "BoltzTraP2, band interpolation and Boltzmann transport (20 atoms, 8 bands, 125 irreducible k-points): 5 s on 4 vCPUs (AMD EPYC).", "Together these used 14 vCPU-minutes."]}}